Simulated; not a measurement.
{"material": "amorphous Zn₆₆In₁₇W₁₇ oxide", "family": "amorphous oxide semiconductors", "design": {"base": "Zn", "second": "W", "second_percent": 17, "third": "In", "third_percent": 17, "fourth": null, "fourth_percent": 0}, "nominal_atomic_percent": {"In": 7.01, "O": 58.76, "W": 7.01, "Zn": 27.22}, "method": "The learned potential PET-MAD-S 1.6 cooled 6 melts of about 100 atoms (starting temperature 2300 to 2600 K) at 50 to 57 K/ps, with its pressure corrected to DFT's, to 45% of their starting temperature, and then to 300 K in a few ps. r²SCAN+rVV10 then relaxed each glass's atoms and volume at 0 K. Springs kept the hot anions from pairing. So fast a quench leaves more disorder than a real glass has, and the composition may really crystallise or unmix. VASP then calculated the cells in r²SCAN+rVV10 at one k-point, without spin. A cell counts as relaxed if no force is over 0.15 eV/Å. A learned potential proposes how the ions follow a strain or a field, and directions in which it slides are pinned. That can leave one cell's modulus a fifth too high. The moduli are Voigt's averages, an upper bound. Neighbours are counted within 1.32 times the cation's usual distance to its three nearest anions, and their means are over the cations. The mean bond length averages each kind of bond's median. The formation energy is from the elements' crystals and molecules, whose runs had their own cutoff and k-meshes, with no correction. The electrons' responses are plain r²SCAN's. ε∞ is from our DFT code, by perturbation theory on a 3×3×3 mesh, with the cells as VASP had relaxed them. The ions' part of κ is VASP's, with Born charges from a finite field at one k-point. The spectrum is VASP's, of independent electrons on a 3×3×3 mesh, with the empty bands raised by HSE06's shift. Tauc's line is fitted where α is 30,000 to 200,000 per cm, and no gap is given where it ends well below the cells' lowest transitions. The index is at 633 nm, from our DFT code's ε∞, with that spectrum's dispersion.", "check_against_measurements": {"summary": "Against measurements on dense films and bulk glasses of oxides and oxynitrides, this method's mean error, and its root-mean-square error in a change, were: density 1% low and 5% (45 cases); Young's modulus 18% low and 21% (29 cases); index 1% high and 3% (34 cases); dielectric constant κ 3% low and 37% (76 cases); Tauc gap 13% low and 23% (31 cases, and 1 with no value). Over amorphous materials of all sorts, they were 1% high and 2% for 50 bond lengths, and 1% high and 13% for 53 coordination numbers. No formation energy or thermal conductivity was compared. Those cases had ε∞ from VASP's finite field at one k-point, so the index and κ with our DFT code's ε∞ haven't been compared with measurements.", "properties": {"density": {"bar": "met", "least_change_taken_as_resolved": "12%"}, "Young's modulus": {"bar": "missed, with an error in a change of 21% (23% among films), against a bar of 11% and 64% for predicting no change", "least_change_taken_as_resolved": "26%"}, "refractive index": {"bar": "missed, with an error in a change of 4.1% among films, against a bar of 3.5% and 19% for predicting no change", "least_change_taken_as_resolved": "7%"}, "dielectric constant κ": {"bar": "missed, with an error in a change of 37% (45% among films), against a bar of 15% and 90% for predicting no change", "least_change_taken_as_resolved": "57%"}, "mean bond length": {"bar": "missed, with an error in a change of 2.7% among films, against a bar of 2% and 22% for predicting no change", "least_change_taken_as_resolved": "4%"}, "mean coordination number": {"bar": "missed, with an error in a change of 13% (15% among films), against a bar of 10% and 69% for predicting no change", "least_change_taken_as_resolved": "17%"}}}, "density_g_per_cm3": {"mean": 6.253, "standard_error": 0.064, "cells": 6}, "youngs_modulus_gpa": {"mean": 87.304, "standard_error": 5.015, "cells": 6}, "refractive_index": {"mean": 2.093, "standard_error": 0.018, "cells": 4}, "static_dielectric_constant": {"mean": 15.053, "standard_error": 0.674, "cells": 4}, "tauc_gap_ev": {"mean": 3.201, "standard_error": 0.085, "cells": 4}, "mean_coordination": {"mean": 4.669, "standard_error": 0.033, "cells": 6}, "mean_bond_length_angstrom": {"mean": 1.995, "standard_error": 0.004, "cells": 6}, "formation_energy_ev_per_atom": {"mean": -1.797, "standard_error": 0.007, "cells": 6}, "reuss_lower_bound_on_youngs_modulus_gpa": 82.887, "neighbours": {"In": {"O": {"number": 5.619, "median_distance_angstrom": 2.149}}, "O": {"In": {"number": 0.669, "median_distance_angstrom": 2.149}, "W": {"number": 0.615, "median_distance_angstrom": 1.842}, "Zn": {"number": 1.997, "median_distance_angstrom": 1.99}}, "W": {"O": {"number": 5.167, "median_distance_angstrom": 1.842}}, "Zn": {"O": {"number": 4.299, "median_distance_angstrom": 1.99}}}, "spectrum": {"note": "Near and below the gap it includes the defect states that so fast a quench leaves.", "photon_energy_ev": [2.2, 2.7, 3.2, 3.7, 4.2, 4.7, 5.2, 5.7, 6.2], "epsilon_2": [0.0, 0.0, 0.028, 0.296, 0.877, 1.65, 2.376, 3.09, 3.408]}, "notes_on_the_results": {"remarks": ["HSE06's highest filled and lowest empty levels at Γ, which may be a defect's, lie 3.17, 3.15, 3.25, 3.23 eV apart in the cells. It puts the six levels on each side of the gap 1.17 eV further apart, on average, than r²SCAN does.", "Tauc's line is fitted to the cells' mean r²SCAN spectrum of independent electrons, raised by that much, where α is 30,000 to 200,000 cm⁻¹. α first reaches 10,000 cm⁻¹ at 3.50 eV and 100,000 cm⁻¹ at 4.40 eV.", "The cells' own indices are 2.108, 2.048, 2.133, 2.082, and those cells' mean density is 6.295 g/cm³."]}, "run_times": ["r²SCAN response to a field in our DFT code, 4 runs (97 to 104 atoms): 28 to 32 s each on one H100."]}